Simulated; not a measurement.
{"subject": "Diffusion of V along the coincidence interface of Cu(111) with bcc Ta(110)", "series": ["Solutes and the host's own atoms diffusing along the coincidence interface of Cu(111) with bcc Ta(110), in which the moving element changes", "Diffusion of V along interfaces of Cu (fcc), in which the liner or cap changes"], "method": "Plane-wave PAW r²SCAN, at a cutoff of 450 eV, with no spin–orbit coupling, zero-point energy, tunnelling or entropy. The periodic cell has 138 sites and one defect, 8.8 Å from its images. Its size is fixed, as are the atoms at its second interface, 14.7 Å away through the Cu and 9.3 Å on the other side. The perfect crystal's cell has 108 sites, and meshes that are about as dense. A learned potential proposed the defect's forms and the hops between them, some of several atoms at once, from 4.5 Å into the Cu, where heights are negative, to 1.0 Å beyond the interface. The guest wasn't tried on the sites of the Ta or inside that, where it may lie lower. An optimiser of ours then relaxed on r²SCAN's forces the forms that might be lowest, and the forms and saddles of the lowest routes, aiming at 0.03 eV/Å, on 5 k-points and with a Gaussian smearing of 0.25 eV. It passed by those of the host's hops that the potential, corrected by the case's DFT results, put about 0.3 eV or more under their route's top. Hops in which atoms pass from site to site in a ring round the cell were left out. Each relaxed hop was traced from end to end, in steps that move no atom by more than about 1 Å, so a short one may have no points but its ends and its top. No frequencies were calculated. Each energy is a single point on 31 k-points, with a search for lower electronic states, extrapolated from a smearing of 0.15 eV. There the program solves a few k-points and interpolates to the rest, and the search's trials take a coarser mesh. The other methods are such single points on r²SCAN's deciding structures, on 31 k-points, scaled to their own volume of Cu: PBEsol (360 eV, lengths × 0.9964) and RPBE (360 eV, lengths × 1.0269). Lengths, charges and moments are r²SCAN's. A route is a chain of hops that carries V on without end, at least partly along the named direction, and its migration barrier is its highest point over that defect's lowest form. A guest and its vacancy or extra atom travel together, within about half the cell's width, so routes on which they part are left out. Each activation energy counts from the lowest state in its own cell, so where the interface binds the mover it can have a higher one than the crystal and still carry more. An activation energy adds the cost of forming that defect from the lowest state of V in the same cell, with the host's atoms taken from or given to the perfect crystal.", "known_errors": "In random cases without a gap, a second search, twice as hard and on another potential, changed the easiest direction's value by 0.03 eV on average (2% of the mean value), and by over 0.1 eV in 4 of 32, and the other direction's by 0.02 eV on average (1% of the mean value), and by over 0.1 eV in 3 of 32. In tests, mostly of metals' grain boundaries, a new search in a cell of about twice the area changed the easiest direction's value by 0.15 eV on average (8% of the mean value), and by over 0.1 eV in 7 of 12, and the other direction's by 0.13 eV on average (6% of the mean value), and by over 0.1 eV in 3 of 11. One ordered boundary or interface at 0 K isn't a real one, which is more disordered and has many routes.", "lab_check": "This sort missed its lab check, of activation energies along wires' interfaces. Differences between liners or caps were off by 0.39 eV, or 128% of their measured size. Real liners and caps are often amorphous, and ours are crystals.", "clean_interface": {"method": "r²SCAN", "surface_cells_of_wire_and_partner": [14, 10], "angle_between_their_shortest_lattice_vectors_deg": 10.2, "wire_strain_percent": 0, "partner_principal_strains_percent": [3.1, -2.7], "wire_thickness_A": 14.7, "partner_thickness_A": 9.2, "wire_atoms_in_a_full_layer": 14, "wire_atoms_added_at_the_interface": 0, "wires_outer_layers": [{"atoms": 14, "spacing_from_the_partners_first_layer_A": 2.31}], "pairs_across_the_interface": {"Cu-Ta": {"shortest_A": 2.53, "within_3.62_A": {"pairs_per_nm2": 58.1, "mean_A": 2.99}}}, "work_of_separation_J_m2": 3.49, "work_of_parting_one_layer_within_the_wire_J_m2": 3.08, "found_by": "learned potentials' searches over translations and the number of the wire's atoms, with the lowest forms relaxed in r²SCAN. The orientation and termination were chosen, and the interface was kept sharp."}, "doubts": ["Some of these results are doubtful; see the notes after them."], "in_the_perfect_crystal": [{"defect": "V on a site", "searched": {"PET-MAD": {"starts": 5, "forms": 1}, "r²SCAN": {"forms": 1}}, "forms": [{"form": "A", "V": {"neighbours_A": {"Cu": [2.56, 2.56, 2.56, 2.56, 2.56, 2.56, 2.56, 2.56, 2.56, 2.56, 2.56, 2.56]}, "next_atom_beyond_those_A": 3.57, "Voronoi_volume_A3": 11.9, "from_the_nearest_Cu_site_A": 0.0, "Bader_charge_e": 1.01, "moment_muB": 2.01}, "over_the_lowest_form_eV": {"r²SCAN": 0.0}}], "lowest_form_over_the_lowest_state_of_V_here_eV": {"r²SCAN": 0.0, "PBEsol": 0.0, "RPBE": 0.0}}, {"defect": "V in place of Cu, with one Cu vacancy", "searched": {"PET-MAD": {"starts": 20, "forms": 4, "paths": 25}, "r²SCAN": {"forms": 8, "paths": 3, "further_tops_looked_at": 4}}, "forms": [{"form": "A", "V": {"neighbours_A": {"Cu": [2.56, 2.56, 2.56, 2.56, 2.56, 2.56, 2.56, 2.57, 2.57, 2.57, 2.57, 2.57]}, "next_atom_beyond_those_A": 3.56, "Voronoi_volume_A3": 11.9, "from_the_nearest_Cu_site_A": 0.01, "Bader_charge_e": 1.01, "moment_muB": 2.01}, "emptiest_Cu_site_before_it_was_emptied": {"neighbours_A": {"Cu": [2.53, 2.53, 2.53, 2.53, 2.53, 2.53, 2.53, 2.53, 2.53, 2.53, 2.53, 2.53]}, "next_atom_beyond_those_A": 3.58, "Voronoi_volume_A3": 11.4}, "nearest_atom_to_that_site_now_A": 2.49, "V_to_that_A": 6.69, "over_the_lowest_form_eV": {"r²SCAN": 0.0}}, {"form": "B", "V": {"neighbours_A": {"Cu": [2.55, 2.56, 2.56, 2.56, 2.56, 2.56, 2.57, 2.57, 2.57, 2.57, 2.58, 2.59]}, "next_atom_beyond_those_A": 3.55, "Voronoi_volume_A3": 11.9, "from_the_nearest_Cu_site_A": 0.02, "Bader_charge_e": 1.01, "moment_muB": 2.02}, "emptiest_Cu_site_before_it_was_emptied": {"neighbours_A": {"Cu": [2.53, 2.53, 2.53, 2.53, 2.53, 2.53, 2.53, 2.53, 2.53, 2.53, 2.53, 2.53]}, "next_atom_beyond_those_A": 3.58, "Voronoi_volume_A3": 11.4}, "nearest_atom_to_that_site_now_A": 2.45, "V_to_that_A": 5.04, "over_the_lowest_form_eV": {"r²SCAN": 0.03}}, {"form": "C", "V": {"neighbours_A": {"Cu": [2.52, 2.52, 2.52, 2.52, 2.56, 2.56, 2.61, 2.61, 2.61, 2.61, 2.64]}, "next_atom_beyond_those_A": 3.42, "Voronoi_volume_A3": 13.1, "from_the_nearest_Cu_site_A": 0.14, "Bader_charge_e": 1.01, "moment_muB": 2.14}, "emptiest_Cu_site_before_it_was_emptied": {"neighbours_A": {"Cu": [2.53, 2.53, 2.53, 2.53, 2.53, 2.53, 2.53, 2.53, 2.53, 2.53, 2.53, 2.53]}, "next_atom_beyond_those_A": 3.58, "Voronoi_volume_A3": 11.4}, "nearest_atom_to_that_site_now_A": 2.39, "V_to_that_A": 2.39, "over_the_lowest_form_eV": {"r²SCAN": 0.03}}, {"form": "D", "V": {"neighbours_A": {"Cu": [2.55, 2.55, 2.55, 2.55, 2.56, 2.56, 2.56, 2.56, 2.56, 2.56, 2.56, 2.56]}, "next_atom_beyond_those_A": 3.56, "Voronoi_volume_A3": 11.8, "from_the_nearest_Cu_site_A": 0.0, "Bader_charge_e": 1.01, "moment_muB": 2.01}, "emptiest_Cu_site_before_it_was_emptied": {"neighbours_A": {"Cu": [2.53, 2.53, 2.53, 2.53, 2.53, 2.53, 2.53, 2.53, 2.53, 2.53, 2.53, 2.53]}, "next_atom_beyond_those_A": 3.58, "Voronoi_volume_A3": 11.4}, "nearest_atom_to_that_site_now_A": 2.49, "V_to_that_A": 3.58, "over_the_lowest_form_eV": {"r²SCAN": 0.05}}], "lowest_form_over_the_lowest_state_of_V_here_eV": {"r²SCAN": 1.14, "PBEsol": 1.24, "RPBE": 0.99}, "main_hops": [{"hop": 1, "between_forms": ["C", "C"], "atoms_that_move_A": [["V", 2.26]], "V_at_the_top": {"neighbours_A": {"Cu": [2.4, 2.4, 2.4, 2.4, 2.75, 2.75, 2.75, 2.75]}, "next_atom_beyond_those_A": 3.28, "Voronoi_volume_A3": 14.9, "Bader_charge_e": 1.05, "moment_muB": 2.29}, "top_over_its_two_ends_eV": {"r²SCAN": [0.59, 0.59]}, "top_over_the_lowest_form_eV": {"r²SCAN": 0.62}}, {"hop": 2, "between_forms": ["D", "C"], "atoms_that_move_A": [["Cu", 2.43]], "Cu_at_the_top": {"neighbours_A": {"Cu": [2.33, 2.33, 2.35, 2.35, 2.68, 2.73, 2.75], "V": [2.71]}, "next_atom_beyond_those_A": 3.27, "Voronoi_volume_A3": 14.4, "Bader_charge_e": 0.01, "moment_muB": 0.03}, "top_over_its_two_ends_eV": {"r²SCAN": [0.71, 0.73]}, "top_over_the_lowest_form_eV": {"r²SCAN": 0.76}}], "lowest_route_in_any_direction": {"hops_in_a_repeat": 5, "repeat_A": 2.53, "highest_hop": 2, "migration_barrier_eV": {"r²SCAN": 0.76, "PBEsol": 0.79, "RPBE": 0.67}}}, {"defect": "V as an interstitial, or on a site beside an interstitial Cu atom", "not_calculated": "The learned potential put this defect's forms, and any routes that it found, over 1 eV above another's."}], "at_the_interface": [{"defect": "V on a site", "searched": {"PET-MAD": {"starts": 44, "forms": 28}, "r²SCAN": {"forms": 9}}, "forms": [{"form": "A", "V": {"height_A": -1.0, "neighbours_A": {"Cu": [2.53, 2.54, 2.56, 2.59, 2.6, 2.66, 2.69, 2.75, 2.76], "Ta": [2.57, 2.98, 3.08]}, "next_atom_beyond_those_A": 3.21, "Voronoi_volume_A3": 13.6, "from_the_nearest_Cu_site_A": 0.08, "Bader_charge_e": 0.79, "moment_muB": 1.77}, "over_the_lowest_form_eV": {"r²SCAN": 0.0}}, {"form": "B", "V": {"height_A": -0.98, "neighbours_A": {"Cu": [2.53, 2.54, 2.56, 2.61, 2.62, 2.66, 2.7, 2.72, 2.76], "Ta": [2.58, 2.95, 3.04]}, "next_atom_beyond_those_A": 3.23, "Voronoi_volume_A3": 13.5, "from_the_nearest_Cu_site_A": 0.04, "Bader_charge_e": 0.79, "moment_muB": 1.78}, "over_the_lowest_form_eV": {"r²SCAN": 0.01}}, {"form": "C", "V": {"height_A": -0.98, "neighbours_A": {"Cu": [2.53, 2.53, 2.53, 2.56, 2.62, 2.67, 2.68, 2.73, 2.77], "Ta": [2.63, 2.8, 3.04]}, "next_atom_beyond_those_A": 3.49, "Voronoi_volume_A3": 13.4, "from_the_nearest_Cu_site_A": 0.07, "Bader_charge_e": 0.78, "moment_muB": 1.71}, "over_the_lowest_form_eV": {"r²SCAN": 0.02}}], "lowest_form_over_the_lowest_state_of_V_here_eV": {"r²SCAN": 0.0, "PBEsol": 0.0, "RPBE": 0.0}}, {"defect": "V in place of Cu, with one Cu vacancy", "searched": {"PET-MAD": {"starts": 292, "forms": 224, "paths": 292}, "r²SCAN": {"forms": 37, "paths": 14, "further_tops_looked_at": 13}}, "forms": [{"form": "A", "V": {"height_A": -0.99, "neighbours_A": {"Cu": [2.52, 2.53, 2.56, 2.57, 2.62, 2.63, 2.69, 2.73, 2.8], "Ta": [2.64, 2.76, 3.07]}, "next_atom_beyond_those_A": 3.53, "Voronoi_volume_A3": 13.4, "from_the_nearest_Cu_site_A": 0.11, "Bader_charge_e": 0.78, "moment_muB": 1.7}, "emptiest_Cu_site_before_it_was_emptied": {"height_A": -1.41, "neighbours_A": {"Cu": [2.41, 2.42, 2.43, 2.45, 2.46, 2.49, 2.5, 2.53, 2.62], "Ta": [2.53]}, "next_atom_beyond_those_A": 3.44, "Voronoi_volume_A3": 11.8}, "nearest_atom_to_that_site_now_A": 2.24, "V_to_that_A": 4.43, "over_the_lowest_form_eV": {"r²SCAN": 0.0}}, {"form": "B", "V": {"height_A": -1.01, "neighbours_A": {"Cu": [2.52, 2.52, 2.53, 2.56, 2.6, 2.64, 2.69, 2.71, 2.76], "Ta": [2.68, 2.68, 3.12]}, "next_atom_beyond_those_A": 3.59, "Voronoi_volume_A3": 13.3, "from_the_nearest_Cu_site_A": 0.17, "Bader_charge_e": 0.78, "moment_muB": 1.67}, "emptiest_Cu_site_before_it_was_emptied": {"height_A": -1.41, "neighbours_A": {"Cu": [2.42, 2.44, 2.44, 2.45, 2.47, 2.48, 2.49, 2.5, 2.63], "Ta": [2.54]}, "next_atom_beyond_those_A": 3.35, "Voronoi_volume_A3": 11.9}, "nearest_atom_to_that_site_now_A": 2.06, "V_to_that_A": 4.07, "over_the_lowest_form_eV": {"r²SCAN": 0.03}}, {"form": "C", "V": {"height_A": -1.01, "neighbours_A": {"Cu": [2.52, 2.52, 2.52, 2.56, 2.61, 2.64, 2.67, 2.71, 2.75], "Ta": [2.66, 2.71, 3.08]}, "next_atom_beyond_those_A": 3.56, "Voronoi_volume_A3": 13.2, "from_the_nearest_Cu_site_A": 0.13, "Bader_charge_e": 0.78, "moment_muB": 1.65}, "emptiest_Cu_site_before_it_was_emptied": {"height_A": -1.41, "neighbours_A": {"Cu": [2.41, 2.42, 2.43, 2.45, 2.46, 2.49, 2.5, 2.53, 2.62], "Ta": [2.53]}, "next_atom_beyond_those_A": 3.44, "Voronoi_volume_A3": 11.8}, "nearest_atom_to_that_site_now_A": 2.23, "V_to_that_A": 4.21, "over_the_lowest_form_eV": {"r²SCAN": 0.04}}, {"form": "D", "V": {"height_A": -1.1, "neighbours_A": {"Cu": [2.43, 2.56, 2.57, 2.58, 2.58, 2.7, 2.8, 2.8], "Ta": [2.64, 2.81, 3.0]}, "next_atom_beyond_those_A": 3.32, "Voronoi_volume_A3": 14.4, "from_the_nearest_Cu_site_A": 0.38, "Bader_charge_e": 0.72, "moment_muB": 1.89}, "emptiest_Cu_site_before_it_was_emptied": {"height_A": -1.41, "neighbours_A": {"Cu": [2.42, 2.44, 2.44, 2.45, 2.47, 2.48, 2.49, 2.5, 2.63], "Ta": [2.54]}, "next_atom_beyond_those_A": 3.35, "Voronoi_volume_A3": 11.9}, "nearest_atom_to_that_site_now_A": 2.08, "V_to_that_A": 2.08, "over_the_lowest_form_eV": {"r²SCAN": 0.24}}, {"form": "E", "V": {"height_A": -1.19, "neighbours_A": {"Cu": [2.44, 2.52, 2.52, 2.52, 2.59, 2.6, 2.61, 2.68], "Ta": [2.49]}, "next_atom_beyond_those_A": 3.17, "Voronoi_volume_A3": 13.8, "from_the_nearest_Cu_site_A": 0.33, "Bader_charge_e": 0.79, "moment_muB": 1.74}, "emptiest_Cu_site_before_it_was_emptied": {"height_A": -1.41, "neighbours_A": {"Cu": [2.41, 2.42, 2.43, 2.45, 2.46, 2.49, 2.5, 2.53, 2.62], "Ta": [2.53]}, "next_atom_beyond_those_A": 3.44, "Voronoi_volume_A3": 11.8}, "nearest_atom_to_that_site_now_A": 2.18, "V_to_that_A": 2.39, "over_the_lowest_form_eV": {"r²SCAN": 0.33}}, {"form": "F", "V": {"height_A": -1.14, "neighbours_A": {"Cu": [2.48, 2.49, 2.53, 2.55, 2.55, 2.6, 2.62, 2.62, 2.66], "Ta": [2.49]}, "next_atom_beyond_those_A": 3.1, "Voronoi_volume_A3": 13.0, "from_the_nearest_Cu_site_A": 0.39, "Bader_charge_e": 0.81, "moment_muB": 1.54}, "emptiest_Cu_site_before_it_was_emptied": {"height_A": -3.24, "neighbours_A": {"Cu": [2.48, 2.5, 2.5, 2.51, 2.53, 2.54, 2.55, 2.55, 2.55, 2.58, 2.59, 2.67]}, "next_atom_beyond_those_A": 3.35, "Voronoi_volume_A3": 11.6}, "nearest_atom_to_that_site_now_A": 2.24, "V_to_that_A": 3.3, "over_the_lowest_form_eV": {"r²SCAN": 0.98}}], "lowest_form_over_the_lowest_state_of_V_here_eV": {"r²SCAN": 0.45, "PBEsol": 0.57, "RPBE": 0.52}, "main_hops": [{"hop": 1, "between_forms": ["one that isn't listed", "one that isn't listed"], "atoms_that_move_A": [["Cu", 2.39], ["Cu", 2.34]], "Cu_at_the_top": {"height_A": -1.14, "neighbours_A": {"Cu": [2.41, 2.41, 2.5, 2.51, 2.55, 2.58, 2.59, 2.79, 2.88], "Ta": [2.56, 3.0]}, "next_atom_beyond_those_A": 3.27, "Voronoi_volume_A3": 13.0, "Bader_charge_e": -0.19, "moment_muB": -0.0}, "top_over_the_lowest_form_eV": {"r²SCAN": 1.22}}, {"hop": 2, "between_forms": ["D", "F"], "atoms_that_move_A": [["Cu", 2.31], ["V", 1.86]], "V_at_the_top": {"height_A": -1.14, "neighbours_A": {"Cu": [2.45, 2.53, 2.56, 2.63, 2.63, 2.65, 2.67, 2.67, 2.72], "Ta": [2.49]}, "next_atom_beyond_those_A": 3.22, "Voronoi_volume_A3": 13.7, "Bader_charge_e": 0.81, "moment_muB": 1.75}, "top_over_its_two_ends_eV": {"r²SCAN": [1.05, 0.3]}, "top_over_the_lowest_form_eV": {"r²SCAN": 1.29}}, {"hop": 3, "between_forms": ["F", "E"], "atoms_that_move_A": [["Cu", 2.55], ["Cu", 2.22]], "Cu_at_the_top": {"height_A": -2.35, "neighbours_A": {"Cu": [2.33, 2.34, 2.35, 2.36]}, "next_atom_beyond_those_A": 2.62, "Voronoi_volume_A3": 13.7, "Bader_charge_e": -0.04, "moment_muB": 0.02}, "top_over_its_two_ends_eV": {"r²SCAN": [0.34, 1.0]}, "top_over_the_lowest_form_eV": {"r²SCAN": 1.33}}], "lowest_route_along_[-101]": {"highest_hop": 3, "migration_barrier_eV": {"r²SCAN": 1.33, "PBEsol": 1.28, "RPBE": 1.09}}, "lowest_route_along_[1-21]": {"highest_hop": 3, "migration_barrier_eV": {"r²SCAN": 1.33, "PBEsol": 1.28, "RPBE": 1.09}}}, {"defect": "V as an interstitial, or on a site beside an interstitial Cu atom", "not_calculated": "The learned potential put this defect's forms, and any routes that it found, over 1 eV above another's."}], "result": {"in the perfect crystal": {"carried_in_r²SCAN_by": "V in place of Cu, with one Cu vacancy", "activation_energy_eV": {"r²SCAN": 1.91, "PBEsol": 2.03, "RPBE": 1.66}}, "along [-101]": {"carried_in_r²SCAN_by": "V in place of Cu, with one Cu vacancy", "activation_energy_eV": {"r²SCAN": 1.78, "PBEsol": 1.85, "RPBE": 1.61}}, "along [1-21]": {"carried_in_r²SCAN_by": "V in place of Cu, with one Cu vacancy", "activation_energy_eV": {"r²SCAN": 1.78, "PBEsol": 1.85, "RPBE": 1.61}}, "segregation_energy_eV_negative_if_bound": {"r²SCAN": -0.48, "PBEsol": -0.54, "RPBE": -0.48}, "easiest_top_over_the_lowest_state_in_the_perfect_crystal_eV": {"r²SCAN": 1.3, "PBEsol": 1.31, "RPBE": 1.13}, "easiest_direction_less_the_perfect_crystal_eV": {"r²SCAN": -0.13, "PBEsol": -0.18, "RPBE": -0.04}, "agreement": "In r²SCAN and PBEsol the activation energy is lower along the interface. In RPBE the difference is within 0.05 eV of zero. They span 0.14 eV, or 78% of the largest.", "with_the_segregation_energy_counted": {"about": "That difference plus the segregation energy is the change in the activation energy of the flux of V, while it's dilute and in equilibrium with the perfect crystal. A strongly bound one soon fills its sites, and then gains less.", "easiest_direction_less_the_perfect_crystal_eV": {"r²SCAN": -0.6, "PBEsol": -0.73, "RPBE": -0.53}, "agreement": "The methods agree on the sign. In r²SCAN, PBEsol and RPBE that flux has a lower activation energy along the interface. They span 0.20 eV, or 27% of the largest."}, "log10_rates": {"about": "The common logarithm of (kT/h) exp(−E/kT), per second, with that activation energy as E. The prefactor is assumed, and entropies and correlation are left out, so it may be off by a few powers of ten.", "at_100_C": {"easiest direction": {"r²SCAN": -11.2, "PBEsol": -12.1, "RPBE": -8.9, "spread": 3.2}, "perfect crystal": {"r²SCAN": -12.9, "PBEsol": -14.5, "RPBE": -9.5, "spread": 5.0}}, "at_400_C": {"easiest direction": {"r²SCAN": -0.2, "PBEsol": -0.7, "RPBE": 1.1, "spread": 1.8}, "perfect crystal": {"r²SCAN": -1.2, "PBEsol": -2.1, "RPBE": 0.7, "spread": 2.8}}}}, "structures": {"of": "V in place of Cu, with one Cu vacancy, at the interface, relaxed in r²SCAN", "cell_A": [[7.5846, 4.379, 0.0], [-2.5282, 8.7579, 0.0], [0.9129, 1.7468, 23.9855]], "interface_at_z_A": 11.99, "symbols": "Ta Ta Ta Ta Ta Ta Ta Ta Ta Ta Cu Cu Cu Cu Cu Cu Cu Cu Cu Cu Cu Cu Cu Cu Ta Ta Ta Ta Ta Ta Ta Ta Ta Ta Ta Ta Ta Ta Ta Ta Ta Ta Ta Ta Ta Ta Ta Ta Ta Ta Ta Ta Ta Ta Cu Cu Cu Cu Cu Cu Cu Cu Cu Cu Cu Cu Cu Cu Cu Cu Cu Cu Cu Cu Cu Cu Cu Cu Cu Cu Cu Cu Cu Cu Cu Cu Cu Cu Cu Cu Cu Cu Cu Cu Cu Cu Cu Cu Cu Cu Cu Cu Cu Cu Cu Cu Cu Cu Cu Cu Cu Cu Cu Cu Cu Cu Cu Cu Cu Cu Cu Cu Cu Cu Cu Cu Cu Cu Cu Cu Cu Cu Cu Cu Cu Cu V", "lowest_form_A": [[3.62, 4.77, 20.0], [0.04, 10.9, 20.0], [2.33, 9.19, 20.1], [1.36, 6.51, 20.11], [0.34, 3.87, 20.05], [6.9, 5.65, 20.02], [3.34, 11.82, 20.03], [-0.98, 8.27, 20.04], [5.62, 10.02, 20.08], [4.63, 7.39, 20.05], [4.9, 8.84, 22.41], [6.29, 11.15, 22.4], [5.03, 13.2, 22.3], [6.22, 6.82, 22.32], [1.11, 6.77, 22.62], [0.08, 9.01, 22.3], [1.11, 2.26, 22.24], [7.39, 9.02, 22.46], [2.48, 8.84, 22.6], [1.38, 11.19, 22.22], [2.27, 4.45, 22.22], [3.82, 10.99, 22.42], [5.09, 4.63, 22.24], [3.55, 6.62, 22.31], [6.22, 7.9, 13.15], [5.22, 5.24, 13.07], [4.98, 12.22, 13.08], [3.97, 9.63, 13.21], [2.96, 6.98, 13.17], [1.89, 4.36, 13.15], [0.95, 1.71, 13.08], [1.63, 11.38, 12.86], [0.71, 8.72, 13.14], [-0.35, 6.11, 13.19], [0.3, 3.91, 15.44], [6.88, 5.67, 15.38], [-0.97, 8.3, 15.42], [5.61, 10.06, 15.49], [4.59, 7.41, 15.46], [3.59, 4.78, 15.39], [0.07, 10.92, 15.34], [3.31, 11.81, 15.36], [2.33, 9.17, 15.45], [1.32, 6.54, 15.47], [1.96, 4.34, 17.73], [0.95, 1.71, 17.7], [0.69, 8.73, 17.76], [-0.32, 6.09, 17.8], [6.25, 7.84, 17.76], [5.24, 5.21, 17.71], [1.7, 11.35, 17.7], [4.99, 12.23, 17.74], [3.97, 9.61, 17.78], [2.96, 6.98, 17.78], [5.33, 6.41, 0.51], [-1.0, 4.23, 0.6], [5.38, 10.83, 0.46], [6.61, 4.23, 0.4], [1.54, 4.21, 0.51], [0.27, 6.46, 0.61], [-0.95, 8.67, 0.38], [0.27, 2.04, 0.42], [2.83, 6.38, 0.56], [1.56, 8.65, 0.52], [2.83, 2.08, 0.35], [4.1, 8.6, 0.52], [2.83, 10.81, 0.42], [4.09, 4.24, 0.41], [6.64, 5.69, 2.52], [0.31, 3.49, 2.58], [-0.98, 5.69, 2.62], [5.38, 12.28, 2.5], [2.86, 3.51, 2.52], [1.56, 5.68, 2.61], [0.3, 7.91, 2.59], [1.6, 1.33, 2.48], [4.1, 5.68, 2.57], [2.82, 7.88, 2.58], [1.58, 10.09, 2.53], [5.34, 7.86, 2.6], [4.1, 10.07, 2.53], [5.38, 3.51, 2.5], [1.57, 7.15, 4.66], [2.85, 9.33, 4.63], [4.13, 2.78, 4.59], [2.85, 4.96, 4.63], [5.36, 9.32, 4.66], [4.13, 11.52, 4.58], [5.39, 4.96, 4.59], [4.09, 7.14, 4.65], [-0.95, 7.15, 4.64], [0.35, 0.58, 4.57], [6.64, 7.14, 4.62], [0.33, 9.35, 4.63], [1.61, 2.77, 4.6], [0.31, 4.95, 4.66], [2.84, 6.42, 6.73], [4.11, 8.58, 6.74], [2.87, 10.77, 6.66], [4.13, 4.23, 6.66], [6.65, 8.59, 6.72], [5.39, 10.76, 6.71], [6.68, 4.21, 6.62], [5.39, 6.41, 6.66], [0.33, 6.41, 6.73], [-0.93, 8.59, 6.69], [0.35, 2.04, 6.64], [1.6, 8.6, 6.74], [2.88, 2.04, 6.69], [1.61, 4.22, 6.7], [4.15, 5.7, 8.73], [5.43, 7.86, 8.79], [4.1, 10.02, 8.8], [2.87, 12.21, 8.65], [0.38, 3.48, 8.75], [-0.9, 5.68, 8.81], [5.36, 12.19, 8.76], [6.69, 5.66, 8.63], [1.63, 5.66, 8.84], [0.35, 7.87, 8.8], [1.59, 1.32, 8.71], [2.87, 7.84, 8.88], [1.62, 10.07, 8.81], [2.92, 3.51, 8.77], [5.46, 4.85, 10.6], [6.78, 7.0, 10.78], [1.79, 2.83, 10.82], [0.36, 4.83, 10.9], [-0.97, 7.22, 10.86], [5.36, 13.64, 10.76], [3.06, 4.97, 10.92], [1.48, 7.01, 10.97], [0.24, 9.44, 10.76], [4.3, 7.12, 10.94], [2.66, 9.18, 10.99], [3.78, 11.4, 10.88], [5.38, 9.4, 11.0]], "top_of_the_easiest_route_A": [[3.62, 4.77, 20.0], [0.04, 10.9, 20.0], [2.33, 9.19, 20.1], [1.36, 6.51, 20.11], [0.34, 3.87, 20.05], [6.9, 5.65, 20.02], [3.34, 11.82, 20.03], [-0.98, 8.27, 20.04], [5.62, 10.02, 20.08], [4.63, 7.39, 20.05], [4.9, 8.84, 22.41], [6.29, 11.15, 22.4], [5.03, 13.2, 22.3], [6.22, 6.82, 22.32], [1.11, 6.77, 22.62], [0.08, 9.01, 22.3], [1.11, 2.26, 22.24], [7.39, 9.02, 22.46], [2.48, 8.84, 22.6], [1.38, 11.19, 22.22], [2.27, 4.45, 22.22], [3.82, 10.99, 22.42], [5.09, 4.63, 22.24], [3.55, 6.62, 22.31], [6.1, 7.78, 13.16], [5.1, 5.12, 13.2], [4.9, 12.17, 12.81], [3.88, 9.57, 13.15], [2.91, 6.94, 13.18], [1.83, 4.33, 13.18], [0.79, 1.69, 13.12], [1.48, 11.27, 13.07], [0.56, 8.62, 13.13], [-0.43, 6.01, 13.2], [0.22, 3.87, 15.44], [6.81, 5.61, 15.42], [-1.04, 8.24, 15.39], [5.53, 10.01, 15.45], [4.53, 7.39, 15.47], [3.53, 4.73, 15.44], [-0.03, 10.86, 15.4], [3.28, 11.74, 15.35], [2.25, 9.13, 15.43], [1.26, 6.51, 15.46], [1.92, 4.33, 17.74], [0.92, 1.69, 17.71], [0.66, 8.7, 17.76], [-0.35, 6.07, 17.78], [6.21, 7.82, 17.78], [5.21, 5.19, 17.73], [1.66, 11.32, 17.72], [4.96, 12.21, 17.72], [3.93, 9.6, 17.77], [2.93, 6.96, 17.78], [5.4, 6.45, 0.52], [-0.95, 4.27, 0.61], [5.44, 10.87, 0.45], [6.68, 4.27, 0.4], [1.6, 4.24, 0.51], [0.33, 6.49, 0.62], [-0.88, 8.7, 0.37], [0.33, 2.08, 0.42], [2.89, 6.41, 0.56], [1.62, 8.67, 0.52], [2.89, 2.12, 0.34], [4.16, 8.63, 0.51], [2.89, 10.84, 0.42], [4.15, 4.28, 0.4], [6.76, 5.76, 2.53], [0.42, 3.56, 2.58], [-0.86, 5.76, 2.63], [5.5, 12.35, 2.49], [2.97, 3.57, 2.49], [1.67, 5.74, 2.6], [0.41, 7.97, 2.58], [1.71, 1.4, 2.47], [4.22, 5.74, 2.57], [2.94, 7.93, 2.57], [1.69, 10.16, 2.51], [5.46, 7.94, 2.62], [4.22, 10.14, 2.53], [5.5, 3.58, 2.49], [1.74, 7.23, 4.65], [3.02, 9.42, 4.6], [4.3, 2.87, 4.56], [3.01, 5.04, 4.61], [5.53, 9.43, 4.67], [4.31, 11.63, 4.57], [5.56, 5.06, 4.6], [4.27, 7.22, 4.65], [-0.78, 7.25, 4.67], [0.52, 0.69, 4.57], [6.8, 7.24, 4.65], [0.5, 9.44, 4.6], [1.77, 2.87, 4.57], [0.47, 5.04, 4.68], [3.08, 6.5, 6.69], [4.34, 8.68, 6.69], [3.11, 10.91, 6.6], [4.34, 4.36, 6.64], [6.86, 8.72, 6.76], [5.61, 10.93, 6.76], [6.91, 4.35, 6.62], [5.62, 6.52, 6.73], [0.54, 6.53, 6.75], [-0.72, 8.73, 6.71], [0.58, 2.17, 6.63], [1.81, 8.71, 6.68], [3.11, 2.17, 6.63], [1.83, 4.34, 6.69], [4.45, 5.83, 8.83], [5.72, 7.98, 8.89], [4.36, 10.07, 8.69], [3.12, 12.44, 8.58], [0.68, 3.64, 8.75], [-0.68, 5.85, 8.85], [7.08, 5.78, 8.69], [1.9, 5.79, 8.78], [0.56, 8.03, 8.77], [1.96, 1.49, 8.68], [3.14, 7.92, 8.72], [1.92, 10.23, 8.66], [3.21, 3.66, 8.8], [7.23, 7.37, 10.85], [5.68, 9.65, 10.99], [5.18, 12.04, 9.64], [2.14, 2.93, 10.9], [0.74, 5.14, 10.87], [-0.46, 7.36, 10.94], [6.06, 13.9, 10.75], [3.39, 5.04, 11.0], [1.93, 7.27, 10.81], [0.89, 9.64, 10.76], [4.55, 7.28, 11.02], [3.23, 9.32, 10.71], [2.61, 11.64, 10.81], [6.09, 5.17, 10.89]]}, "notes_on_the_results": {"doubts": ["For V in place of Cu, with one Cu vacancy, at the interface: at its highest point in either direction the two sides have sheared by 0.4 Å, which one defect couldn't do to a wide interface, so that barrier may depend on the cell's width."]}, "run_times": ["search for forms and paths on the learned potential PET-MAD, 20 runs (107 to 138 atoms): 1 to 2,191 s each on 8 vCPUs (AMD EPYC, AMD EPYC 9755, Intel Xeon).", "search for forms and paths on the learned potential PET-MAD, 2 runs (137 to 139 atoms): 6,538 to 13,418 s each on 16 vCPUs (AMD EPYC 9755).", "force constants on the learned potential PET-MAD, from which DFT's optimiser starts, 18 runs (137 to 138 atoms): 68 to 345 s each on 8 vCPUs (AMD EPYC 9755).", "r²SCAN relaxations of forms, paths and saddles in the DFT code, 19 runs (137 to 138 atoms): 42 to 577 s each on one H100.", "r²SCAN single point, with a search for lower electronic states, in the DFT code, 19 runs (107 to 138 atoms): 31 to 61 s each on one H100.", "PBEsol stresses of the perfect crystal, for its lattice, in the DFT code (1 atoms): 4 s on 16 vCPUs (AMD EPYC).", "PBEsol single point, with a search for lower electronic states, in the DFT code, 10 runs (107 to 138 atoms): 20 to 41 s each on one H100.", "RPBE stresses of the perfect crystal, for its lattice, in the DFT code (1 atoms): 5 s on 16 vCPUs (AMD EPYC).", "RPBE single point, with a search for lower electronic states, in the DFT code, 10 runs (107 to 138 atoms): 22 to 62 s each on one H100.", "r²SCAN single point, with a search for lower electronic states, in the DFT code (138 atoms): 64 s on one H200.", "PBEsol single point, with a search for lower electronic states, in the DFT code (138 atoms): 25 s on one H200.", "RPBE single point, with a search for lower electronic states, in the DFT code (138 atoms): 27 s on one H200.", "r²SCAN relaxations of forms, paths and saddles in the DFT code, 17 runs (107 to 108 atoms): 295 to 1,580 s each on 8 vCPUs (AMD EPYC 9755).", "r²SCAN single point, with a search for lower electronic states, in the DFT code (108 atoms): 371 s on 16 vCPUs (AMD EPYC).", "PBEsol single point, with a search for lower electronic states, in the DFT code (108 atoms): 311 s on 8 vCPUs (AMD EPYC).", "RPBE single point, with a search for lower electronic states, in the DFT code (108 atoms): 339 s on 8 vCPUs (AMD EPYC)."]}